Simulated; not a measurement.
{"formula": "Zr2Rh3Al", "space_group": "P6_3/mmc", "property": "Bader charges", "method": {"name": "r²SCAN, with Bader's analysis of the density", "program": "our DFT code", "known_error": "In our tests on over 100 crystals, our DFT code's and VASP's mean charges of an element differed by 0.01 e in the median, and by about 0.3 e at most, in perchlorates, where our DFT code's match a calculation with all the electrons."}, "notes": ["A Bader charge is not an oxidation state: in a salt it's usually smaller, and in an alloy it also counts how the atoms share the space.", "Our own script averages the atoms' charges, and gives any maximum of the density on a bond between two like atoms of a non-metal or metalloid to those atoms.", "Electrons between the atoms, as in an electride, count as an atom's unless the density has a maximum there."], "values": {"mean_charges_e": {"Zr": 1.54, "Rh": -1.61, "Al": 1.74}, "mean_basin_volumes_Å3": {"Zr": 14.2, "Rh": 20.9, "Al": 6.7}}, "structure": {"cell": {"a": 5.393, "c": 7.761}, "sites": [["Zr", "4f", "1/3", "2/3", 0.0585], ["Rh", "6h", 0.83, 0.66, 0.25], ["Al", "2a", 0, 0, 0]], "relaxed_in": "r²SCAN", "starting_structure": "a calculated one from the Open Quantum Materials Database"}, "ground_state": {"method": "r²SCAN", "program": "our DFT code", "energy_above_hull_meV_per_atom": 85, "magnetic_order": "none"}, "run_times": {"this_property": ["Our DFT code, r²SCAN single point with Bader charges (12 atoms, 567 k-points): 44 s on 4 vCPUs (Intel Xeon)."]}}